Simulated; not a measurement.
{"formula": "Na2PbGeCl6", "space_group": "R3", "property": "refractive index and optical absorption", "method": {"name": "r²SCAN+rVV10 by independent particles, moved to HSE06's gap, without excitons, local fields, phonons or spin–orbit coupling", "program": "dft", "known_error": "In our tests on 54 crystals with direct gaps over 1.2 eV, it missed the refractive index measured below the gap by 3% on average, while Abbe numbers were about a quarter too high, and absorption near the edge was often only half the measured."}, "notes": ["If p, d or f levels of Pb form a band edge, spin–orbit coupling mixes them, which can shrink the spread between polarisations.", "The onsets share the error of HSE06's gap. In our tests on 56 compounds of Tl, Pb or Bi, HSE06 without spin–orbit coupling missed the measured gap by 0.5 eV on average, and was usually too wide.", "If this is a halide perovskite, its gap with the coupling is far too narrow: in our tests by 0.5 eV with germanium, and in static cubic cells by 1.1 to 2.1 with tin and 1.5 with lead.", "The remaining notes are on the crystal's structure and ground state.", "Without spin–orbit coupling, the gap in r²SCAN+rVV10 of a halide of Tl or Pb is typically about 10% too narrow.", "With spin–orbit coupling a gap in r²SCAN+rVV10 is usually too narrow, so it needn't be nearer the real one than the gap without."], "caution": "Some of these results are doubtful; see the notes after them.", "values": {"refractive_index_at_long_wavelengths": 1.9, "electronic_permittivity": 3.6, "refractive_index_at_589_nm": 1.96, "birefringence_at_long_wavelengths": 0.006, "birefringence_at_589_nm": 0.008, "abbe_number": 20, "onset_of_direct_absorption_at_1_per_μm_eV": 4.24, "onset_above_band_gap_eV": 0.05, "onset_of_direct_absorption_at_10_per_μm_eV": 4.46, "direct_absorption_at_589_nm_per_μm": 0, "efficiency_of_an_ideal_solar_cell_0.5_μm_thick_by_direct_absorption_percent": 0.0}, "structure": {"cell": {"a": 7.132, "c": 18.422}, "sites": [["Na", "3a", 0, 0, 0], ["Na", "3a", 0, 0, 0.4891], ["Pb", "3a", 0, 0, 0.1954], ["Ge", "3a", 0, 0, 0.683], ["Cl", "9b", 0.0067, 0.3009, 0.0989], ["Cl", "9b", 0.0278, 0.7366, 0.6016]], "relaxed_in": "r²SCAN+rVV10", "starting_structure": "a calculated one from the Alexandria database"}, "ground_state": {"method": "r²SCAN+rVV10", "program": "dft", "energy_above_hull_meV_per_atom": 49, "magnetic_order": "none"}, "notes_on_the_results": {"notes": ["Every transition is moved up by 0.55 eV, which makes the least direct gap 4.24 eV, as in HSE06. The band gap in HSE06 is 4.18 eV, and without phonons nothing is absorbed between the two.", "The transition across r²SCAN+rVV10's least direct gap, at Γ, is allowed: its Kane energy 2|p|²/m is 2.89 eV, as a mean over polarisations (4.3 across c and 0.00 along c). That is summed over the 2 transitions within about 0.03 eV of the lowest.", "Some polarisation reaches 1 per μm at 4.24 eV, and at 4.36 eV all of them do, a spread of 0.12 eV. By axis, it is first reached at 4.24 eV across c and 4.36 eV along c.", "Up to 11 eV, the mean ε₂, smoothed by 0.1 eV, has a peak of 5.6 at 6.6 eV.", "Spin–orbit coupling, which is left out, narrows the least direct gap by 0.66 eV, and may move the onsets by as much."]}, "run_times": {"this_property": ["HSE06 single point with band energies (10 atoms, 25 k-points, bands at 4 k-points): 31 s on 16 vCPUs (Intel Xeon).", "r²SCAN+rVV10 single point with independent-particle optics (10 atoms, 4×4×4 k-mesh, 93 bands, k·p interpolation between the k-points): 20 s on 4 vCPUs (AMD EPYC).", "r²SCAN+rVV10 single point with independent-particle optics (10 atoms, 4×4×4 k-mesh, 1 k-point for the optics, 25 empty bands): 30 s on 4 vCPUs (AMD EPYC).", "Together these used 12 vCPU-minutes."]}}